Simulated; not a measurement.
{"material": "amorphous Nb₀.₉Mg₀.₁O₂.₀₁N₀.₂₂ on GaN", "family": "amorphous insulators on GaN and silicon carbide", "design": {"channel": "GaN", "host": "Nb", "guest": "Mg", "share": 0.1, "nitrogen": 0.1}, "what": "one periodic stack of amorphous Nb₀.₉Mg₀.₁O₂.₀₁N₀.₂₂ and GaN(0001), with two interfaces", "formula": "Ga120Mg3Nb30H18N128O75", "method": "Quenched from the melt with the learned potential PET-MAD, and partly relaxed in r²SCAN with the channel's inner planes held. The barriers use this stack's line-up, HSE06 edges for the channel, and dielectric-dependent PBE0 edges for the vibrating glass. The channel is two mirrored halves, whose backs are capped with hydrogen and face each other across a gap.", "check_against_measurements": {"summary": "Barriers for holes were compared with 18 photoemission values from three groups, mostly of simple oxides on GaN. A change of insulator within one group's values was 0.63 eV off, against 1.03 eV for predicting no change, but among the metal oxides alone it was hardly better than predicting no change. Barriers for electrons failed the same check (1.6 eV off, no better than no change), and oxynitrides, the interface's own dipole and the other properties are unchecked.", "properties": {"barrier for holes": {"bar": "missed, with an error in a change of 0.63 eV, where 0.5 was allowed and predicting no change gives 1.03", "least_change_taken_as_resolved": "0.65 eV"}}, "failed": {"barrier for electrons": "an error in a change of 1.63 eV, against a bar of 0.50 and 1.60 for predicting no change"}}, "known_limit": "Against 12 measured cases on GaN and SiC, ten of this method's conduction edges were within about 0.8 eV, as often high as low. MgO's was about 3 eV too low, and that of an oxide of Al and Ti 1.5 eV too high. So a change in the barrier for electrons between insulators was no better than predicting none.", "caveats": ["By our own rule, a cell is partly crystallised if its cations' strongest Bragg peak is over half a perfect crystal's. Glassy ones have 0.15 to 0.4 of it, and some lie between.", "The hybrid's gaps of these glasses can miss those of real films by about 2 eV either way. Silica's is 9.9 eV against a measured 8.9 (Afanas'ev and Stesmans, 2000), and MgO's barriers on GaN are 2.3 eV for holes and 0.1 for electrons, against a measured 1.2 and 2.8 (Supardan and colleagues, 2019)."], "quench_ps": 14.1, "partly_crystallised": false, "strongest_bragg_peak_of_the_cations": 0.306, "barriers_ev": {"electrons": 0.903, "holes": 0.32}, "r2scan_gap_at_one_k_point_ev": 1.357, "largest_force_left_ev_angstrom": 0.108, "structure_from_learned_potential": {"lattice_angstrom": [[9.567, 5.524, 0.0], [-9.567, 5.524, 0.0], [0.0, 0.0, 50.897]], "sites_fractional": [["Ga", 0.9986, 0.5047, 0.5505], ["Ga", 0.1689, 0.8376, 0.5531], ["Ga", 0.9971, 0.002, 0.5518], ["Ga", 0.1674, 0.3369, 0.5493], ["Ga", 0.3357, 0.6713, 0.5521], ["Ga", 0.3324, 0.1683, 0.5518], ["Ga", 0.4958, 0.4981, 0.5523], ["Ga", 0.6637, 0.8325, 0.5491], ["Ga", 0.5044, 0.002, 0.5504], ["Ga", 0.6617, 0.3328, 0.5527], ["Ga", 0.8318, 0.6663, 0.5522], ["Ga", 0.8325, 0.1699, 0.5497], ["N", 0.1677, 0.6711, 0.5396], ["N", 0.3351, 0.0022, 0.5395], ["N", 0.1645, 0.1664, 0.5392], ["N", 0.3345, 0.5042, 0.5384], ["N", 0.4993, 0.8337, 0.5373], ["N", 0.4978, 0.3343, 0.5387], ["N", 0.6649, 0.6636, 0.5391], ["N", 0.8313, 0.0016, 0.5383], ["N", 0.667, 0.1719, 0.5384], ["N", 0.829, 0.4997, 0.5394], ["N", 0.9995, 0.8343, 0.54], ["N", 0.0004, 0.3382, 0.5375], ["Ga", 0.1674, 0.6676, 0.5008], ["Ga", 0.3335, 0.0002, 0.5008], ["Ga", 0.1666, 0.1664, 0.5004], ["Ga", 0.3343, 0.5013, 0.5003], ["Ga", 0.4995, 0.833, 0.4997], ["Ga", 0.4999, 0.3337, 0.5006], ["Ga", 0.6662, 0.6652, 0.5005], ["Ga", 0.8334, 0.0004, 0.5], ["Ga", 0.6666, 0.1678, 0.5002], ["Ga", 0.8321, 0.4995, 0.5006], ["Ga", 0.0001, 0.8332, 0.501], ["Ga", 0.0002, 0.3343, 0.4997], ["N", 0.0, 0.5, 0.4877], ["N", 0.1667, 0.8333, 0.4877], ["N", 0.0, 0.0, 0.4877], ["N", 0.1667, 0.3333, 0.4877], ["N", 0.3333, 0.6667, 0.4877], ["N", 0.3333, 0.1667, 0.4877], ["N", 0.5, 0.5, 0.4877], ["N", 0.6667, 0.8333, 0.4877], ["N", 0.5, 0.0, 0.4877], ["N", 0.6667, 0.3333, 0.4877], ["N", 0.8333, 0.6667, 0.4877], ["N", 0.8333, 0.1667, 0.4877], ["Ga", 0.0, 0.5, 0.4492], ["Ga", 0.1667, 0.8333, 0.4492], ["Ga", 0.0, 0.0, 0.4492], ["Ga", 0.1667, 0.3333, 0.4492], ["Ga", 0.3333, 0.6667, 0.4492], ["Ga", 0.3333, 0.1667, 0.4492], ["Ga", 0.5, 0.5, 0.4492], ["Ga", 0.6667, 0.8333, 0.4492], ["Ga", 0.5, 0.0, 0.4492], ["Ga", 0.6667, 0.3333, 0.4492], ["Ga", 0.8333, 0.6667, 0.4492], ["Ga", 0.8333, 0.1667, 0.4492], ["N", 0.1667, 0.6667, 0.4366], ["N", 0.3333, 1.0, 0.4366], ["N", 0.1667, 0.1667, 0.4366], ["N", 0.3333, 0.5, 0.4366], ["N", 0.5, 0.8333, 0.4366], ["N", 0.5, 0.3333, 0.4366], ["N", 0.6667, 0.6667, 0.4366], ["N", 0.8333, 1.0, 0.4366], ["N", 0.6667, 0.1667, 0.4366], ["N", 0.8333, 0.5, 0.4366], ["N", 0.0, 0.8333, 0.4366], ["N", 1.0, 0.3333, 0.4366], ["Ga", 0.1667, 0.6667, 0.3982], ["Ga", 0.3333, 1.0, 0.3982], ["Ga", 0.1667, 0.1667, 0.3982], ["Ga", 0.3333, 0.5, 0.3982], ["Ga", 0.5, 0.8333, 0.3982], ["Ga", 0.5, 0.3333, 0.3982], ["Ga", 0.6667, 0.6667, 0.3982], ["Ga", 0.8333, 1.0, 0.3982], ["Ga", 0.6667, 0.1667, 0.3982], ["Ga", 0.8333, 0.5, 0.3982], ["Ga", 0.0, 0.8333, 0.3982], ["Ga", 1.0, 0.3333, 0.3982], ["N", 0.0, 0.5, 0.3856], ["N", 0.1667, 0.8333, 0.3856], ["N", 0.0, 0.0, 0.3856], ["N", 0.1667, 0.3333, 0.3856], ["N", 0.3333, 0.6667, 0.3856], ["N", 0.3333, 0.1667, 0.3856], ["N", 0.5, 0.5, 0.3856], ["N", 0.6667, 0.8333, 0.3856], ["N", 0.5, 0.0, 0.3856], ["N", 0.6667, 0.3333, 0.3856], ["N", 0.8333, 0.6667, 0.3856], ["N", 0.8333, 0.1667, 0.3856], ["Ga", 0.0, 0.5, 0.3472], ["Ga", 0.1667, 0.8333, 0.3472], ["Ga", 0.0, 0.0, 0.3472], ["Ga", 0.1667, 0.3333, 0.3472], ["Ga", 0.3333, 0.6667, 0.3472], ["Ga", 0.3333, 0.1667, 0.3472], ["Ga", 0.5, 0.5, 0.3472], ["Ga", 0.6667, 0.8333, 0.3472], ["Ga", 0.5, 0.0, 0.3472], ["Ga", 0.6667, 0.3333, 0.3472], ["Ga", 0.8333, 0.6667, 0.3472], ["Ga", 0.8333, 0.1667, 0.3472], ["N", 0.1667, 0.6667, 0.3346], ["N", 0.3333, 1.0, 0.3346], ["N", 0.1667, 0.1667, 0.3346], ["N", 0.3333, 0.5, 0.3346], ["N", 0.5, 0.8333, 0.3346], ["N", 0.5, 0.3333, 0.3346], ["N", 0.6667, 0.6667, 0.3346], ["N", 0.8333, 1.0, 0.3346], ["N", 0.6667, 0.1667, 0.3346], ["N", 0.8333, 0.5, 0.3346], ["N", 0.0, 0.8333, 0.3346], ["N", 1.0, 0.3333, 0.3346], ["H", 0.3333, 1.0, 0.3145], ["H", 0.1667, 0.1667, 0.3145], ["H", 0.3333, 0.5, 0.3145], ["H", 0.5, 0.8333, 0.3145], ["H", 0.6667, 0.6667, 0.3145], ["H", 0.6667, 0.1667, 0.3145], ["H", 0.8333, 0.5, 0.3145], ["H", 0.0, 0.8333, 0.3145], ["H", 1.0, 0.3333, 0.3145], ["Ga", 0.0025, 0.5044, 0.9985], ["Ga", 0.1697, 0.8371, 0.0003], ["Ga", 0.0036, 0.0026, 0.0007], ["Ga", 0.1713, 0.338, 0.9999], ["Ga", 0.3377, 0.669, 0.9997], ["Ga", 0.3356, 0.169, 0.0005], ["Ga", 0.5053, 0.5051, 0.9998], ["Ga", 0.6683, 0.8339, 0.0008], ["Ga", 0.4963, 0.9969, 0.0002], ["Ga", 0.6674, 0.3377, 0.0002], ["Ga", 0.8366, 0.6699, 0.9996], ["Ga", 0.8345, 0.1687, 0.0063], ["N", 0.1698, 0.6688, 0.012], ["N", 0.3347, 0.0027, 0.0134], ["N", 0.1684, 0.1714, 0.0127], ["N", 0.3373, 0.503, 0.0127], ["N", 0.5023, 0.8348, 0.0131], ["N", 0.5005, 0.3356, 0.0127], ["N", 0.6725, 0.6708, 0.0134], ["N", 0.8359, 0.0022, 0.0126], ["N", 0.6653, 0.1672, 0.0115], ["N", 0.8364, 0.5007, 0.0125], ["N", 0.0023, 0.8358, 0.0129], ["N", 0.0015, 0.337, 0.0122], ["Ga", 0.1674, 0.6672, 0.0506], ["Ga", 0.333, 0.0001, 0.0513], ["Ga", 0.1673, 0.1676, 0.051], ["Ga", 0.3346, 0.5009, 0.0509], ["Ga", 0.4999, 0.833, 0.0511], ["Ga", 0.4996, 0.3339, 0.051], ["Ga", 0.6676, 0.6667, 0.0511], ["Ga", 0.8336, 0.9983, 0.0518], ["Ga", 0.6645, 0.1667, 0.0514], ["Ga", 0.8343, 0.5006, 0.0507], ["Ga", 0.0001, 0.8329, 0.051], ["Ga", 0.0023, 0.3361, 0.0514], ["N", 0.0, 0.5, 0.0636], ["N", 0.1667, 0.8333, 0.0636], ["N", 0.0, 0.0, 0.0636], ["N", 0.1667, 0.3333, 0.0636], ["N", 0.3333, 0.6667, 0.0636], ["N", 0.3333, 0.1667, 0.0636], ["N", 0.5, 0.5, 0.0636], ["N", 0.6667, 0.8333, 0.0636], ["N", 0.5, 0.0, 0.0636], ["N", 0.6667, 0.3333, 0.0636], ["N", 0.8333, 0.6667, 0.0636], ["N", 0.8333, 0.1667, 0.0636], ["Ga", 0.0, 0.5, 0.1021], ["Ga", 0.1667, 0.8333, 0.1021], ["Ga", 0.0, 0.0, 0.1021], ["Ga", 0.1667, 0.3333, 0.1021], ["Ga", 0.3333, 0.6667, 0.1021], ["Ga", 0.3333, 0.1667, 0.1021], ["Ga", 0.5, 0.5, 0.1021], ["Ga", 0.6667, 0.8333, 0.1021], ["Ga", 0.5, 0.0, 0.1021], ["Ga", 0.6667, 0.3333, 0.1021], ["Ga", 0.8333, 0.6667, 0.1021], ["Ga", 0.8333, 0.1667, 0.1021], ["N", 0.1667, 0.6667, 0.1146], ["N", 0.3333, 1.0, 0.1146], ["N", 0.1667, 0.1667, 0.1146], ["N", 0.3333, 0.5, 0.1146], ["N", 0.5, 0.8333, 0.1146], ["N", 0.5, 0.3333, 0.1146], ["N", 0.6667, 0.6667, 0.1146], ["N", 0.8333, 1.0, 0.1146], ["N", 0.6667, 0.1667, 0.1146], ["N", 0.8333, 0.5, 0.1146], ["N", 0.0, 0.8333, 0.1146], ["N", 1.0, 0.3333, 0.1146], ["Ga", 0.1667, 0.6667, 0.1531], ["Ga", 0.3333, 1.0, 0.1531], ["Ga", 0.1667, 0.1667, 0.1531], ["Ga", 0.3333, 0.5, 0.1531], ["Ga", 0.5, 0.8333, 0.1531], ["Ga", 0.5, 0.3333, 0.1531], ["Ga", 0.6667, 0.6667, 0.1531], ["Ga", 0.8333, 1.0, 0.1531], ["Ga", 0.6667, 0.1667, 0.1531], ["Ga", 0.8333, 0.5, 0.1531], ["Ga", 0.0, 0.8333, 0.1531], ["Ga", 1.0, 0.3333, 0.1531], ["N", 0.0, 0.5, 0.1657], ["N", 0.1667, 0.8333, 0.1657], ["N", 0.0, 0.0, 0.1657], ["N", 0.1667, 0.3333, 0.1657], ["N", 0.3333, 0.6667, 0.1657], ["N", 0.3333, 0.1667, 0.1657], ["N", 0.5, 0.5, 0.1657], ["N", 0.6667, 0.8333, 0.1657], ["N", 0.5, 0.0, 0.1657], ["N", 0.6667, 0.3333, 0.1657], ["N", 0.8333, 0.6667, 0.1657], ["N", 0.8333, 0.1667, 0.1657], ["Ga", 0.0, 0.5, 0.2041], ["Ga", 0.1667, 0.8333, 0.2041], ["Ga", 0.0, 0.0, 0.2041], ["Ga", 0.1667, 0.3333, 0.2041], ["Ga", 0.3333, 0.6667, 0.2041], ["Ga", 0.3333, 0.1667, 0.2041], ["Ga", 0.5, 0.5, 0.2041], ["Ga", 0.6667, 0.8333, 0.2041], ["Ga", 0.5, 0.0, 0.2041], ["Ga", 0.6667, 0.3333, 0.2041], ["Ga", 0.8333, 0.6667, 0.2041], ["Ga", 0.8333, 0.1667, 0.2041], ["N", 0.1667, 0.6667, 0.2167], ["N", 0.3333, 1.0, 0.2167], ["N", 0.1667, 0.1667, 0.2167], ["N", 0.3333, 0.5, 0.2167], ["N", 0.5, 0.8333, 0.2167], ["N", 0.5, 0.3333, 0.2167], ["N", 0.6667, 0.6667, 0.2167], ["N", 0.8333, 1.0, 0.2167], ["N", 0.6667, 0.1667, 0.2167], ["N", 0.8333, 0.5, 0.2167], ["N", 0.0, 0.8333, 0.2167], ["N", 1.0, 0.3333, 0.2167], ["H", 0.3333, 1.0, 0.2367], ["H", 0.1667, 0.1667, 0.2367], ["H", 0.3333, 0.5, 0.2367], ["H", 0.5, 0.8333, 0.2367], ["H", 0.6667, 0.6667, 0.2367], ["H", 0.6667, 0.1667, 0.2367], ["H", 0.8333, 0.5, 0.2367], ["H", 0.0, 0.8333, 0.2367], ["H", 1.0, 0.3333, 0.2367], ["O", 0.1638, 0.3643, 0.5852], ["N", 0.4973, 0.6883, 0.6326], ["O", 0.7193, 0.6019, 0.8163], ["O", 0.1807, 0.8558, 0.5892], ["O", 0.0247, 0.5194, 0.9619], ["N", 0.7431, 0.9709, 0.6295], ["Nb", 0.3711, 0.5456, 0.6119], ["Nb", 0.1741, 0.4934, 0.9388], ["O", 0.2549, 0.9401, 0.6654], ["Nb", 0.8127, 0.5915, 0.6237], ["O", 0.3804, 0.8899, 0.6292], ["N", 0.8493, 0.6507, 0.9631], ["Nb", 0.1614, 0.0132, 0.9452], ["O", 0.3988, 0.0334, 0.7071], ["N", 0.5433, 0.5429, 0.9637], ["N", 0.0355, 0.1357, 0.6625], ["O", 0.1979, 0.0722, 0.8616], ["Nb", 0.3573, 0.8495, 0.9382], ["O", 0.8333, 0.5295, 0.9192], ["Nb", 0.1398, 0.0387, 0.6726], ["O", 0.3181, 0.353, 0.6348], ["O", 0.2908, 0.6229, 0.7844], ["O", 0.6234, 0.4823, 0.6298], ["Mg", 0.4342, 0.2261, 0.7174], ["O", 0.128, 0.555, 0.864], ["Nb", 0.2005, 0.1852, 0.7664], ["O", 0.3148, 0.9652, 0.9165], ["O", 0.5768, 0.4242, 0.8661], ["O", 0.8636, 0.2051, 0.5852], ["O", 0.3876, 0.3874, 0.8258], ["Nb", 0.4702, 0.0637, 0.6698], ["O", 0.6638, 0.8372, 0.9648], ["O", 0.8276, 0.6598, 0.5894], ["O", 0.3536, 0.7435, 0.7308], ["O", 0.5696, 0.4226, 0.7252], ["O", 0.0243, 0.6968, 0.6333], ["O", 0.9665, 0.2724, 0.6349], ["O", 0.5744, 0.6279, 0.6898], ["O", 0.4889, 0.823, 0.922], ["O", 0.9558, 0.772, 0.7714], ["Nb", 0.2151, 0.2201, 0.8389], ["Nb", 0.9125, 0.7378, 0.8068], ["O", 0.1876, 0.4288, 0.6841], ["O", 0.465, 0.9701, 0.9649], ["O", 0.2316, 0.3696, 0.7588], ["Nb", 0.9808, 0.654, 0.9392], ["O", 0.2811, 0.8772, 0.8662], ["Mg", 0.1258, 0.3865, 0.8755], ["O", 0.4596, 0.1762, 0.6378], ["O", 0.1642, 0.662, 0.6877], ["O", 0.0191, 0.918, 0.6975], ["O", 0.5475, 0.9893, 0.5847], ["O", 0.2965, 0.3602, 0.8776], ["Nb", 0.1599, 0.3341, 0.6527], ["Nb", 0.4616, 0.4791, 0.8946], ["O", 0.5231, 0.6214, 0.8639], ["O", 0.1143, 0.9827, 0.6331], ["Nb", 0.8351, 0.0951, 0.6627], ["Nb", 0.2978, 0.5651, 0.7536], ["O", 0.312, 0.145, 0.9647], ["Nb", 0.6121, 0.5996, 0.7228], ["O", 0.1813, 0.6748, 0.9264], ["O", 0.9849, 0.5026, 0.5875], ["O", 0.6665, 0.8143, 0.5857], ["O", 0.0487, 0.6907, 0.82], ["O", 0.185, 0.4892, 0.6288], ["O", 0.6286, 0.326, 0.5891], ["Nb", 0.6631, 0.4909, 0.9431], ["O", 0.7588, 0.9427, 0.6825], ["O", 0.4668, 0.4714, 0.5888], ["O", 0.3608, 0.5326, 0.9205], ["O", 0.8236, 0.4364, 0.6418], ["O", 0.8092, 0.7235, 0.7282], ["N", 0.3731, 0.6911, 0.589], ["O", 0.0793, 0.2576, 0.8456], ["O", 0.3516, 0.6738, 0.9628], ["N", 0.3428, 0.1823, 0.7539], ["O", 0.0408, 0.0268, 0.7481], ["Nb", 0.182, 0.8628, 0.6257], ["O", 0.1704, 0.8455, 0.9636], ["O", 0.3412, 0.1813, 0.588], ["O", 0.1865, 0.1488, 0.8054], ["O", 0.882, 0.4946, 0.697], ["O", 0.1495, 0.8259, 0.7285], ["Nb", 0.1299, 0.7104, 0.8535], ["O", 0.0174, 0.0066, 0.9645], ["Nb", 0.5422, 0.6953, 0.9424], ["Nb", 0.7684, 0.3406, 0.6743], ["O", 0.2854, 0.186, 0.6879], ["O", 0.1726, 0.0888, 0.9119], ["O", 0.4904, 0.6143, 0.7477], ["O", 0.1038, 0.4909, 0.7342], ["O", 0.6347, 0.6511, 0.9167], ["Nb", 0.0498, 0.4758, 0.7002], ["O", 0.9437, 0.8896, 0.8216], ["O", 0.1655, 0.3694, 0.9647], ["O", 0.516, 0.3796, 0.9168], ["O", 0.4535, 0.8877, 0.6798], ["N", 0.8984, 0.2811, 0.6848], ["Nb", 0.007, 0.3585, 0.6015], ["O", 0.6563, 0.3527, 0.9643], ["O", 0.9671, 0.9945, 0.5878], ["O", 0.0454, 0.8344, 0.9208], ["O", 0.6661, 0.1308, 0.6586], ["O", 0.5797, 0.2533, 0.6875], ["Mg", 0.6459, 0.7631, 0.6623], ["Nb", 0.1747, 0.9421, 0.8888], ["Nb", 0.9997, 0.8537, 0.7348], ["O", 0.0749, 0.3846, 0.9123], ["Nb", 0.8164, 0.8832, 0.6094], ["O", 0.0245, 0.7641, 0.8738], ["Nb", 0.3025, 0.8257, 0.706], ["Nb", 0.481, 0.3008, 0.611], ["O", 0.8056, 0.7517, 0.6379], ["Nb", 0.5602, 0.5202, 0.8395], ["Nb", 0.5066, 0.8543, 0.6106]]}, "structure_after_r2scan": {"lattice_angstrom": [[9.567, 5.524, 0.0], [-9.567, 5.524, 0.0], [0.0, 0.0, 50.897]], "sites_fractional": [["Ga", 0.9938, 0.4991, 0.5511], ["Ga", 0.1671, 0.8332, 0.552], ["Ga", 0.9956, 0.9969, 0.5516], ["Ga", 0.1631, 0.3364, 0.5503], ["Ga", 0.3342, 0.6673, 0.5521], ["Ga", 0.3348, 0.1659, 0.5511], ["Ga", 0.4952, 0.4953, 0.553], ["Ga", 0.6618, 0.8281, 0.5488], ["Ga", 0.5032, 0.9974, 0.5518], ["Ga", 0.6635, 0.3365, 0.5536], ["Ga", 0.8313, 0.6641, 0.55], ["Ga", 0.831, 0.1669, 0.5499], ["N", 0.1648, 0.6649, 0.5397], ["N", 0.3349, 0.9983, 0.5394], ["N", 0.1644, 0.1658, 0.5402], ["N", 0.3333, 0.5002, 0.5386], ["N", 0.4978, 0.8312, 0.5374], ["N", 0.4989, 0.3335, 0.5387], ["N", 0.6624, 0.6599, 0.5382], ["N", 0.8301, 0.9987, 0.5384], ["N", 0.6644, 0.1704, 0.5396], ["N", 0.8286, 0.4975, 0.5383], ["N", 0.0003, 0.8326, 0.5388], ["N", 0.9968, 0.3348, 0.5374], ["Ga", 0.1667, 0.6663, 0.5009], ["Ga", 0.3339, 0.9996, 0.5008], ["Ga", 0.1665, 0.1667, 0.5009], ["Ga", 0.3343, 0.5007, 0.5006], ["Ga", 0.4991, 0.833, 0.4998], ["Ga", 0.5008, 0.3343, 0.5007], ["Ga", 0.6654, 0.6646, 0.5002], ["Ga", 0.8331, 0.0001, 0.5001], ["Ga", 0.6659, 0.1678, 0.5009], ["Ga", 0.8322, 0.4989, 0.5003], ["Ga", 0.0004, 0.8332, 0.5005], ["Ga", 0.9998, 0.3341, 0.4998], ["N", 0.0, 0.5, 0.4877], ["N", 0.1667, 0.8333, 0.4877], ["N", 0.0, 0.0, 0.4877], ["N", 0.1667, 0.3333, 0.4877], ["N", 0.3333, 0.6667, 0.4877], ["N", 0.3333, 0.1667, 0.4877], ["N", 0.5, 0.5, 0.4877], ["N", 0.6667, 0.8333, 0.4877], ["N", 0.5, 0.0, 0.4877], ["N", 0.6667, 0.3333, 0.4877], ["N", 0.8333, 0.6667, 0.4877], ["N", 0.8333, 0.1667, 0.4877], ["Ga", 0.0, 0.5, 0.4492], ["Ga", 0.1667, 0.8333, 0.4492], ["Ga", 0.0, 0.0, 0.4492], ["Ga", 0.1667, 0.3333, 0.4492], ["Ga", 0.3333, 0.6667, 0.4492], ["Ga", 0.3333, 0.1667, 0.4492], ["Ga", 0.5, 0.5, 0.4492], ["Ga", 0.6667, 0.8333, 0.4492], ["Ga", 0.5, 0.0, 0.4492], ["Ga", 0.6667, 0.3333, 0.4492], ["Ga", 0.8333, 0.6667, 0.4492], ["Ga", 0.8333, 0.1667, 0.4492], ["N", 0.1667, 0.6667, 0.4366], ["N", 0.3333, 1.0, 0.4366], ["N", 0.1667, 0.1667, 0.4366], ["N", 0.3333, 0.5, 0.4366], ["N", 0.5, 0.8333, 0.4366], ["N", 0.5, 0.3333, 0.4366], ["N", 0.6667, 0.6667, 0.4366], ["N", 0.8333, 1.0, 0.4366], ["N", 0.6667, 0.1667, 0.4366], ["N", 0.8333, 0.5, 0.4366], ["N", 0.0, 0.8333, 0.4366], ["N", 1.0, 0.3333, 0.4366], ["Ga", 0.1667, 0.6667, 0.3982], ["Ga", 0.3333, 1.0, 0.3982], ["Ga", 0.1667, 0.1667, 0.3982], ["Ga", 0.3333, 0.5, 0.3982], ["Ga", 0.5, 0.8333, 0.3982], ["Ga", 0.5, 0.3333, 0.3982], ["Ga", 0.6667, 0.6667, 0.3982], ["Ga", 0.8333, 1.0, 0.3982], ["Ga", 0.6667, 0.1667, 0.3982], ["Ga", 0.8333, 0.5, 0.3982], ["Ga", 0.0, 0.8333, 0.3982], ["Ga", 1.0, 0.3333, 0.3982], ["N", 0.0, 0.5, 0.3856], ["N", 0.1667, 0.8333, 0.3856], ["N", 0.0, 0.0, 0.3856], ["N", 0.1667, 0.3333, 0.3856], ["N", 0.3333, 0.6667, 0.3856], ["N", 0.3333, 0.1667, 0.3856], ["N", 0.5, 0.5, 0.3856], ["N", 0.6667, 0.8333, 0.3856], ["N", 0.5, 0.0, 0.3856], ["N", 0.6667, 0.3333, 0.3856], ["N", 0.8333, 0.6667, 0.3856], ["N", 0.8333, 0.1667, 0.3856], ["Ga", 0.0, 0.5, 0.3472], ["Ga", 0.1667, 0.8333, 0.3472], ["Ga", 0.0, 0.0, 0.3472], ["Ga", 0.1667, 0.3333, 0.3472], ["Ga", 0.3333, 0.6667, 0.3472], ["Ga", 0.3333, 0.1667, 0.3472], ["Ga", 0.5, 0.5, 0.3472], ["Ga", 0.6667, 0.8333, 0.3472], ["Ga", 0.5, 0.0, 0.3472], ["Ga", 0.6667, 0.3333, 0.3472], ["Ga", 0.8333, 0.6667, 0.3472], ["Ga", 0.8333, 0.1667, 0.3472], ["N", 0.1667, 0.6667, 0.3346], ["N", 0.3333, 1.0, 0.3346], ["N", 0.1667, 0.1667, 0.3346], ["N", 0.3333, 0.5, 0.3346], ["N", 0.5, 0.8333, 0.3346], ["N", 0.5, 0.3333, 0.3346], ["N", 0.6667, 0.6667, 0.3346], ["N", 0.8333, 1.0, 0.3346], ["N", 0.6667, 0.1667, 0.3346], ["N", 0.8333, 0.5, 0.3346], ["N", 0.0, 0.8333, 0.3346], ["N", 1.0, 0.3333, 0.3346], ["H", 0.3333, 1.0, 0.3145], ["H", 0.1667, 0.1667, 0.3145], ["H", 0.3333, 0.5, 0.3145], ["H", 0.5, 0.8333, 0.3145], ["H", 0.6667, 0.6667, 0.3145], ["H", 0.6667, 0.1667, 0.3145], ["H", 0.8333, 0.5, 0.3145], ["H", 0.0, 0.8333, 0.3145], ["H", 1.0, 0.3333, 0.3145], ["Ga", 0.0022, 0.5017, 0.9982], ["Ga", 0.1693, 0.8344, 0.9999], ["Ga", 0.0043, 0.0006, 0.9998], ["Ga", 0.1709, 0.3362, 0.9998], ["Ga", 0.3374, 0.6666, 0.9996], ["Ga", 0.3348, 0.1664, 0.9999], ["Ga", 0.5051, 0.5031, 0.9997], ["Ga", 0.6678, 0.8317, 0.0004], ["Ga", 0.4959, 0.9946, 0.0], ["Ga", 0.6673, 0.3356, 0.0005], ["Ga", 0.8367, 0.6676, 0.9993], ["Ga", 0.8347, 0.1672, 0.0059], ["N", 0.1695, 0.6666, 0.0119], ["N", 0.3343, 0.0005, 0.0132], ["N", 0.1682, 0.1693, 0.0124], ["N", 0.337, 0.5012, 0.0127], ["N", 0.5023, 0.8328, 0.0131], ["N", 0.4998, 0.3332, 0.0126], ["N", 0.6728, 0.6693, 0.0133], ["N", 0.8364, 0.0005, 0.0122], ["N", 0.6651, 0.1649, 0.0117], ["N", 0.8367, 0.4988, 0.0126], ["N", 0.0026, 0.8343, 0.0127], ["N", 0.0015, 0.3352, 0.0123], ["Ga", 0.1673, 0.667, 0.0504], ["Ga", 0.3328, 0.9999, 0.0511], ["Ga", 0.1672, 0.1672, 0.0507], ["Ga", 0.3346, 0.5007, 0.0508], ["Ga", 0.4998, 0.8327, 0.051], ["Ga", 0.4992, 0.3335, 0.0508], ["Ga", 0.6677, 0.6665, 0.051], ["Ga", 0.8338, 0.998, 0.0515], ["Ga", 0.6644, 0.1664, 0.0513], ["Ga", 0.8344, 0.5006, 0.0507], ["Ga", 0.0002, 0.8328, 0.0508], ["Ga", 0.0022, 0.336, 0.0513], ["N", 0.0, 0.5, 0.0636], ["N", 0.1667, 0.8333, 0.0636], ["N", 0.0, 0.0, 0.0636], ["N", 0.1667, 0.3333, 0.0636], ["N", 0.3333, 0.6667, 0.0636], ["N", 0.3333, 0.1667, 0.0636], ["N", 0.5, 0.5, 0.0636], ["N", 0.6667, 0.8333, 0.0636], ["N", 0.5, 0.0, 0.0636], ["N", 0.6667, 0.3333, 0.0636], ["N", 0.8333, 0.6667, 0.0636], ["N", 0.8333, 0.1667, 0.0636], ["Ga", 0.0, 0.5, 0.1021], ["Ga", 0.1667, 0.8333, 0.1021], ["Ga", 0.0, 0.0, 0.1021], ["Ga", 0.1667, 0.3333, 0.1021], ["Ga", 0.3333, 0.6667, 0.1021], ["Ga", 0.3333, 0.1667, 0.1021], ["Ga", 0.5, 0.5, 0.1021], ["Ga", 0.6667, 0.8333, 0.1021], ["Ga", 0.5, 0.0, 0.1021], ["Ga", 0.6667, 0.3333, 0.1021], ["Ga", 0.8333, 0.6667, 0.1021], ["Ga", 0.8333, 0.1667, 0.1021], ["N", 0.1667, 0.6667, 0.1146], ["N", 0.3333, 1.0, 0.1146], ["N", 0.1667, 0.1667, 0.1146], ["N", 0.3333, 0.5, 0.1146], ["N", 0.5, 0.8333, 0.1146], ["N", 0.5, 0.3333, 0.1146], ["N", 0.6667, 0.6667, 0.1146], ["N", 0.8333, 1.0, 0.1146], ["N", 0.6667, 0.1667, 0.1146], ["N", 0.8333, 0.5, 0.1146], ["N", 0.0, 0.8333, 0.1146], ["N", 1.0, 0.3333, 0.1146], ["Ga", 0.1667, 0.6667, 0.1531], ["Ga", 0.3333, 1.0, 0.1531], ["Ga", 0.1667, 0.1667, 0.1531], ["Ga", 0.3333, 0.5, 0.1531], ["Ga", 0.5, 0.8333, 0.1531], ["Ga", 0.5, 0.3333, 0.1531], ["Ga", 0.6667, 0.6667, 0.1531], ["Ga", 0.8333, 1.0, 0.1531], ["Ga", 0.6667, 0.1667, 0.1531], ["Ga", 0.8333, 0.5, 0.1531], ["Ga", 0.0, 0.8333, 0.1531], ["Ga", 1.0, 0.3333, 0.1531], ["N", 0.0, 0.5, 0.1657], ["N", 0.1667, 0.8333, 0.1657], ["N", 0.0, 0.0, 0.1657], ["N", 0.1667, 0.3333, 0.1657], ["N", 0.3333, 0.6667, 0.1657], ["N", 0.3333, 0.1667, 0.1657], ["N", 0.5, 0.5, 0.1657], ["N", 0.6667, 0.8333, 0.1657], ["N", 0.5, 0.0, 0.1657], ["N", 0.6667, 0.3333, 0.1657], ["N", 0.8333, 0.6667, 0.1657], ["N", 0.8333, 0.1667, 0.1657], ["Ga", 0.0, 0.5, 0.2041], ["Ga", 0.1667, 0.8333, 0.2041], ["Ga", 0.0, 0.0, 0.2041], ["Ga", 0.1667, 0.3333, 0.2041], ["Ga", 0.3333, 0.6667, 0.2041], ["Ga", 0.3333, 0.1667, 0.2041], ["Ga", 0.5, 0.5, 0.2041], ["Ga", 0.6667, 0.8333, 0.2041], ["Ga", 0.5, 0.0, 0.2041], ["Ga", 0.6667, 0.3333, 0.2041], ["Ga", 0.8333, 0.6667, 0.2041], ["Ga", 0.8333, 0.1667, 0.2041], ["N", 0.1667, 0.6667, 0.2167], ["N", 0.3333, 1.0, 0.2167], ["N", 0.1667, 0.1667, 0.2167], ["N", 0.3333, 0.5, 0.2167], ["N", 0.5, 0.8333, 0.2167], ["N", 0.5, 0.3333, 0.2167], ["N", 0.6667, 0.6667, 0.2167], ["N", 0.8333, 1.0, 0.2167], ["N", 0.6667, 0.1667, 0.2167], ["N", 0.8333, 0.5, 0.2167], ["N", 0.0, 0.8333, 0.2167], ["N", 1.0, 0.3333, 0.2167], ["H", 0.3333, 1.0, 0.2367], ["H", 0.1667, 0.1667, 0.2367], ["H", 0.3333, 0.5, 0.2367], ["H", 0.5, 0.8333, 0.2367], ["H", 0.6667, 0.6667, 0.2367], ["H", 0.6667, 0.1667, 0.2367], ["H", 0.8333, 0.5, 0.2367], ["H", 0.0, 0.8333, 0.2367], ["H", 1.0, 0.3333, 0.2367], ["O", 0.1488, 0.3751, 0.585], ["N", 0.4776, 0.6598, 0.6328], ["O", 0.7308, 0.573, 0.8192], ["O", 0.1768, 0.8366, 0.5882], ["O", 0.023, 0.5113, 0.9617], ["N", 0.7289, 0.9202, 0.6276], ["Nb", 0.3512, 0.5281, 0.6104], ["Nb", 0.175, 0.4839, 0.9382], ["O", 0.2288, 0.888, 0.6638], ["Nb", 0.8052, 0.5288, 0.6151], ["O", 0.3737, 0.8679, 0.6288], ["N", 0.8501, 0.6458, 0.963], ["Nb", 0.1629, 0.0039, 0.9445], ["O", 0.3758, 0.9854, 0.7033], ["N", 0.5386, 0.5339, 0.9636], ["N", 0.0149, 0.0842, 0.6609], ["O", 0.1928, 0.046, 0.8599], ["Nb", 0.3565, 0.8393, 0.9387], ["O", 0.8287, 0.5185, 0.9193], ["Nb", 0.1189, 0.9904, 0.6714], ["O", 0.3164, 0.3193, 0.6318], ["O", 0.2589, 0.557, 0.7795], ["O", 0.6401, 0.4223, 0.636], ["Mg", 0.4131, 0.1775, 0.7129], ["O", 0.1412, 0.5392, 0.8643], ["Nb", 0.1694, 0.1341, 0.763], ["O", 0.3135, 0.9542, 0.917], ["O", 0.5791, 0.4025, 0.8687], ["O", 0.8613, 0.1987, 0.5853], ["O", 0.3977, 0.357, 0.8271], ["Nb", 0.4508, 0.0125, 0.666], ["O", 0.662, 0.8298, 0.9645], ["O", 0.8225, 0.6568, 0.5864], ["O", 0.3227, 0.6885, 0.727], ["O", 0.5549, 0.3688, 0.7217], ["O", 0.0046, 0.6492, 0.6287], ["O", 0.9632, 0.2179, 0.6327], ["O", 0.5609, 0.5721, 0.686], ["O", 0.4867, 0.8135, 0.9216], ["O", 0.9423, 0.7076, 0.7697], ["Nb", 0.216, 0.195, 0.8364], ["Nb", 0.9191, 0.7029, 0.8053], ["O", 0.1546, 0.3686, 0.6829], ["O", 0.465, 0.9627, 0.9649], ["O", 0.1834, 0.3054, 0.7517], ["Nb", 0.9782, 0.6438, 0.939], ["O", 0.2883, 0.8633, 0.8677], ["Mg", 0.1245, 0.3626, 0.8751], ["O", 0.4345, 0.1394, 0.6358], ["O", 0.145, 0.612, 0.6825], ["O", 0.9995, 0.879, 0.6975], ["O", 0.5452, 0.9734, 0.5857], ["O", 0.2963, 0.3439, 0.8794], ["Nb", 0.1474, 0.2825, 0.6514], ["Nb", 0.4603, 0.4657, 0.8947], ["O", 0.5241, 0.5987, 0.8637], ["O", 0.0878, 0.9315, 0.6321], ["Nb", 0.8141, 0.043, 0.6598], ["Nb", 0.2599, 0.5048, 0.7479], ["O", 0.3109, 0.1378, 0.9643], ["Nb", 0.5884, 0.5428, 0.7194], ["O", 0.1797, 0.664, 0.9261], ["O", 0.9544, 0.4879, 0.5875], ["O", 0.6541, 0.7876, 0.5844], ["O", 0.0671, 0.6762, 0.8202], ["O", 0.1674, 0.4492, 0.6313], ["O", 0.6535, 0.3651, 0.5901], ["Nb", 0.6609, 0.4808, 0.9431], ["O", 0.7398, 0.8927, 0.6802], ["O", 0.4599, 0.4619, 0.5894], ["O", 0.3605, 0.5253, 0.9207], ["O", 0.843, 0.3744, 0.6311], ["O", 0.7837, 0.6707, 0.7273], ["N", 0.3675, 0.6788, 0.5888], ["O", 0.0875, 0.2415, 0.8442], ["O", 0.3503, 0.667, 0.9629], ["N", 0.3075, 0.1308, 0.7484], ["O", 0.0066, 0.9634, 0.7493], ["Nb", 0.1657, 0.8205, 0.6243], ["O", 0.1697, 0.8362, 0.9632], ["O", 0.3654, 0.175, 0.5866], ["O", 0.1847, 0.1297, 0.803], ["O", 0.8571, 0.455, 0.6865], ["O", 0.1217, 0.7692, 0.7246], ["Nb", 0.1427, 0.6944, 0.8539], ["O", 0.018, 0.9975, 0.9637], ["Nb", 0.5415, 0.6865, 0.9421], ["Nb", 0.7459, 0.2947, 0.6658], ["O", 0.267, 0.1501, 0.6831], ["O", 0.1722, 0.075, 0.9109], ["O", 0.4501, 0.546, 0.7415], ["O", 0.0627, 0.4423, 0.7293], ["O", 0.6352, 0.6413, 0.917], ["Nb", 0.0193, 0.4291, 0.6949], ["O", 0.9518, 0.8651, 0.8148], ["O", 0.1651, 0.362, 0.9645], ["O", 0.5151, 0.3688, 0.9182], ["O", 0.4338, 0.8378, 0.6775], ["N", 0.8638, 0.2322, 0.6802], ["Nb", 0.9845, 0.3459, 0.6053], ["O", 0.6562, 0.3456, 0.9647], ["O", 0.9595, 0.9634, 0.587], ["O", 0.0437, 0.8225, 0.92], ["O", 0.6398, 0.0763, 0.652], ["O", 0.5624, 0.2022, 0.6822], ["Mg", 0.642, 0.7107, 0.6586], ["Nb", 0.1744, 0.9249, 0.8883], ["Nb", 0.9746, 0.7982, 0.7331], ["O", 0.0752, 0.3711, 0.9122], ["Nb", 0.8085, 0.8332, 0.6067], ["O", 0.0296, 0.7434, 0.8733], ["Nb", 0.2784, 0.7758, 0.7021], ["Nb", 0.4656, 0.2858, 0.6146], ["O", 0.7825, 0.6898, 0.6327], ["Nb", 0.5687, 0.4944, 0.8409], ["Nb", 0.5133, 0.838, 0.6115]]}, "definitions": "The barrier for holes is the channel's valence edge less the insulator's, and that for electrons is the insulator's conduction edge less the channel's. By our own rule, the glass's valence edge passes over one filled level for every 20 anions, which in oxides usually puts it 0.2 to 0.7 eV under the highest, and with nitrogen can put it further. Its conduction edge passes over up to as many empty levels that are spread over fewer than ten atoms.", "run_times": ["r²SCAN and HSE06 on the channel's crystal (4 atoms): 11 s on 16 vCPUs (Intel Xeon).", "melt, quench and vibrations of the glass with PET-MAD, 6 runs (97 atoms): 2,249 to 3,621 s each on 4 vCPUs (AMD EPYC).", "r²SCAN relaxation of the glass in the DFT code, 6 runs (97 atoms): 188 to 632 s each on 16 vCPUs (Intel Xeon).", "levels of the glass in the DFT code, once with HSE06 and twice with dielectric-dependent PBE0, 6 runs (97 atoms): 363 to 1,350 s each on 16 vCPUs (Intel Xeon).", "melt and quench of the insulator on the channel with PET-MAD, 10 runs (284 atoms): 697 to 2,693 s each on 16 vCPUs (AMD EPYC, Intel Xeon).", "r²SCAN relaxation of the stack in the DFT code, 10 runs (374 atoms): 374 to 1,761 s each on 16 vCPUs (Intel Xeon)."]}